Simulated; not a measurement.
{"formula": "YCo6Sn6", "space_group": "Immm", "property": "orbital make-up of the electronic states", "method": {"name": "r²SCAN, with Löwdin's projections of the states", "program": "our DFT code", "known_error": "In our tests on 61 crystals, our DFT code and VASP agreed within 0.05 eV on a centre and 1 point on a share nine times in ten, but another choice of orbitals often changes a share by 10 to 60% of itself, and typically moves a centre by 0.1 eV, or by 0.3 for an early metal's d and 0.7 for a metal's p."}, "notes": ["Our DFT code projects the states on free atoms' orbitals, made orthogonal by Löwdin's method, and our own script averages over energy, so counts and shares are approximate.", "A shell's centre is the mean energy of the middle 80% of its filled states, over all its element's atoms, and its marks are the means around their 10% and 90% points. Its count includes its share of the bonds, so a formally empty shell has one too.", "Energies are from the Fermi level, and states are counted down to −12 eV, or −17 for Y 4d, Sn 5s and Sn 5p. A shell may have gaps between its marks, so its centre is a mean and needn't be a level. Weight in a distant band can pull a mark far out, and the centre too.", "Densities of states are of both spins, and are converged to about 5%, except beside narrow peaks and in dips. Those at the Fermi level are averaged over about 0.1 eV, so beside a steep edge they take in its tail.", "The rest of the states lies in shells that aren't named, such as most elements' outer s, or in no orbital, as between the atoms. Most metals' empty p shells aren't projected on, so their neighbours' counts and shares take in part of that weight.", "The d shell of Y is wide enough to take in part of the neighbours' states, so its weight in the filled states and at the Fermi level can be too high.", "These states are calculated without spin–orbit coupling, which would split Sn 5p.", "The remaining notes are on the crystal's structure and ground state.", "r²SCAN puts the magnetic metals Cr, Fe and Co too low in energy beside many of their compounds, so one that has been made can seem unstable, most of all where that element is among its competing phases. r²SCAN puts grey tin, the reference for Sn, about 0.1 eV per atom too far below white tin, the metal (against the real difference in Mehl et al., arXiv:2010.07168). So a metal's formation energy can be about 0.1 eV too high for each Sn atom, as our fit to measured intermetallics also finds, with a wide scatter. That changes its energy above the hull only where elemental Sn is a competing phase.", "r²SCAN can give a metal moments that are too large, or that the real one lacks, and can choose the wrong order."], "values": {"filled_shells": {"Y 4d": {"electrons_per_atom": 2.5, "centre_eV": -3.22, "lower_mark_eV": -7.9, "upper_mark_eV": -0.7}, "Co 3d": {"electrons_per_atom": 7.9, "centre_eV": -2.24, "lower_mark_eV": -3.9, "upper_mark_eV": -0.7}, "Sn 5s": {"electrons_per_atom": 1.4, "centre_eV": -8.15, "lower_mark_eV": -11.0, "upper_mark_eV": -3.7}, "Sn 5p": {"electrons_per_atom": 2.9, "centre_eV": -3.92, "lower_mark_eV": -8.1, "upper_mark_eV": -1.2}}, "states_at_the_fermi_level_per_eV_per_atom": 0.51, "mean_states_per_eV_per_atom_in_ranges_from_the_fermi_level": {"−1.5 to 0 eV": 0.84, "−0.3 to 0 eV": 0.43, "0 to 0.3 eV": 0.58, "0 to 1.5 eV": 0.62}, "shares_at_the_fermi_level_percent": {"Co 3d": 72, "Sn 5p": 14, "Y 4d": 6, "Sn 5s": 3, "the rest": 4}, "states_at_the_fermi_level_per_eV_per_atom_of_its_element": {"Y 4d": 0.42, "Co 3d": 0.8, "Sn 5s": 0.037, "Sn 5p": 0.16}}, "structure": {"cell": {"a": 5.405, "b": 8.668, "c": 9.308}, "sites": [["Y", "2a", 0, 0, 0], ["Co", "4h", 0, 0.2489, 0.5], ["Co", "8k", 0.25, 0.25, 0.25], ["Sn", "4g", 0, 0.3371, 0], ["Sn", "4i", 0, 0, 0.3364], ["Sn", "4j", 0.5, 0, 0.1678]], "relaxed_in": "r²SCAN", "starting_structure": "a calculated one from the Alexandria database"}, "ground_state": {"method": "r²SCAN", "program": "our DFT code", "energy_above_hull_meV_per_atom": 105, "magnetic_order": "antiferromagnetic"}, "notes_on_the_results": {"notes": ["Within 1.5 eV of the Fermi level the density of states, per eV and atom and averaged over about 0.1 eV, is highest (1.30) at −1.45 eV. Within 1.5 eV of the Fermi level it is lowest (0.34) at −0.30 eV."]}, "run_times": {"this_property": ["Our DFT code, r²SCAN single point with density of states (26 atoms, 112 k-points, 672-point k-mesh for the density of states, spin-polarised): 3.5 min on 16 vCPUs (Intel Xeon)."]}}